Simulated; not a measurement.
{"formula": "NbI5", "space_group": "P2_1/c", "property": "electric field gradients and quadrupole couplings", "method": {"name": "r²SCAN+rVV10", "program": "dft", "known_error": "In our tests on 74 crystals, 83 quadrupole couplings of various elements lay typically 10% from the measured ones, and within 25% four times in five, though small ones can be far off."}, "notes": ["The gradients are for atoms at rest. Vzz is the tensor's principal value of largest size. A coupling is the size of eQVzz/h, for the isotope's tabulated quadrupole moment Q (Stone, IAEA, INDC(NDS)-0833, 2021). A site's number counts its element's sites in the structure's order.", "Spin–orbit coupling is left out, which can move the gradients at and beside I. In our tests it moved some heavy elements' by next to nothing, and Bi's in Bi₂Se₃ by over half.", "The remaining notes are on the crystal's structure and ground state.", "With spin–orbit coupling a gap in r²SCAN+rVV10 is usually too narrow, so it needn't be nearer the real one than the gap without."], "caution": "The crystal's structure or ground state is in some doubt; see the notes after the results.", "structure": {"cell": {"a": 10.616, "b": 6.436, "c": 14.05, "beta": 108.76}, "sites": [["Nb", "4e", 0.2179, 0.0058, 0.3071], ["I", "4e", -0.0001, 0.2422, 0.3348], ["I", "4e", 0.1921, 0.2337, 0.1408], ["I", "4e", 0.1921, 0.7401, 0.9559], ["I", "4e", 0.3902, 0.7545, 0.7659], ["I", "4e", 0.3944, 0.2457, 0.9306]], "relaxed_in": "r²SCAN+rVV10", "starting_structure": "a calculated one from the Materials Project"}, "values": {"sites": {"Nb": {"Vzz_1e21_V_per_m2": -6.72, "asymmetry": 0.49, "isotope": "93Nb", "quadrupole_coupling_size_MHz": 52.0, "highest_NQR_line_MHz": 8.5}, "I1": {"Vzz_1e21_V_per_m2": 38.2, "asymmetry": 0.41, "Vzz_axis": "at 22° to its shortest bond (to Nb)", "isotope": "127I", "quadrupole_coupling_size_MHz": 635, "highest_NQR_line_MHz": 185}, "I2": {"Vzz_1e21_V_per_m2": 22.2, "asymmetry": 0.22, "Vzz_axis": "at 16° to its shortest bond (to Nb)", "isotope": "127I", "quadrupole_coupling_size_MHz": 369, "highest_NQR_line_MHz": 110}, "I3": {"Vzz_1e21_V_per_m2": 23.3, "asymmetry": 0.2, "Vzz_axis": "at 14° to its shortest bond (to Nb)", "isotope": "127I", "quadrupole_coupling_size_MHz": 387, "highest_NQR_line_MHz": 115}, "I4": {"Vzz_1e21_V_per_m2": 25.9, "asymmetry": 0.4, "Vzz_axis": "towards a neighbouring Nb", "isotope": "127I", "quadrupole_coupling_size_MHz": 431, "highest_NQR_line_MHz": 126}, "I5": {"Vzz_1e21_V_per_m2": 23.6, "asymmetry": 0.36, "Vzz_axis": "towards a neighbouring Nb", "isotope": "127I", "quadrupole_coupling_size_MHz": 392, "highest_NQR_line_MHz": 115}}}, "ground_state": {"method": "r²SCAN+rVV10", "program": "dft", "energy_above_hull_meV_per_atom": 13, "magnetic_order": "none"}, "notes_on_the_results": {"notes": ["By Löwdin's projections, I1's p orbital along the axis of Vzz holds 1.59 electrons, and the two across it 1.81 each on average; I4's p orbital along the axis of Vzz holds 1.58 electrons, and the two across it 1.77 each on average; I5's p orbital along the axis of Vzz holds 1.57 electrons, and the two across it 1.75 each on average. These counts move charge from anions to cations, so they compare only between sites with like neighbours, and to about 0.03 electron. In our tests such counts followed large changes of a gradient, but not always those of about 10%.", "The remaining notes are on the crystal's structure and ground state.", "The crystal lies 13 meV per atom above another structure of this formula, a measured one (COD 7221145) in space group P-1.", "The ground state's band edges weren't searched for again with spin–orbit coupling, so its gap with that may be too wide.", "At its size, the gap in r²SCAN+rVV10 is typically 20 to 40% too narrow, by our tests, and can be under half the real one."]}, "run_times": {"this_property": ["r²SCAN+rVV10 single point with electric field gradients (24 atoms, 50 k-points): 48 s on 16 vCPUs (Intel Xeon).", "r²SCAN+rVV10 single point (24 atoms, 50 k-points): 38 s on 16 vCPUs (Intel Xeon).", "Together these used 23 vCPU-minutes."]}}